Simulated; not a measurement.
{"formula": "NaWBr6", "space_group": "C2/c", "property": "refractive index and optical absorption", "method": {"name": "r²SCAN+U+rVV10 by independent particles, moved to HSE06's gap, without excitons, local fields, phonons or spin–orbit coupling", "program": "dft", "known_error": "We have no test on magnets, and in our tests on 54 other crystals with direct gaps over 1.2 eV, it missed the refractive index measured below the gap by 3% on average."}, "notes": ["In a magnet one shift for all transitions is crude, and those within an ion's own shell, which colour many such crystals, are missing. If p, d or f levels of W form a band edge, spin–orbit coupling mixes them, which can brighten a weak or forbidden transition, though not one that parity forbids, and can shrink the spread between polarisations.", "Spin–orbit coupling, which is left out, may change the gap and this spectrum.", "The onsets share the error of HSE06's gap. In our one test on a magnet of a 4d or 5d metal HSE06's gap was about 2 eV wider than the measured one, and in 44 magnetic insulators of 3d metals it missed by 0.7 eV on average.", "The remaining notes are on the crystal's structure and ground state.", "The magnetic orders were compared without spin–orbit coupling, which is strong on W, and can change which is lowest.", "r²SCAN+U+rVV10 can choose the wrong magnetic order, or give one to a crystal that really has none."], "caution": "The crystal's structure or ground state is in some doubt; see the notes after the results.", "structure": {"cell": {"a": 9.81, "b": 9.601, "c": 10.211, "beta": 89.49}, "sites": [["Na", "4e", 0, 0.5107, 0.25], ["W", "4c", 0.25, 0.25, 0], ["Br", "8f", 0.0172, 0.1827, 0.0673], ["Br", "8f", 0.181, 0.5038, -0.001], ["Br", "8f", 0.1844, 0.2266, 0.7636]], "relaxed_in": "r²SCAN+U+rVV10 (U = 3 eV on W)", "starting_structure": "a calculated one from the Alexandria database"}, "values": {"refractive_index_at_long_wavelengths": 2.41, "electronic_permittivity": 5.83, "refractive_index_at_589_nm": 2.07, "refractive_index_at_589_nm_by_polarisation": {"at 13° from a": 1.9, "at 14° from c": 2.28, "along b": 2.15}, "birefringence_at_long_wavelengths": 0.262, "birefringence_at_589_nm": 0.386, "abbe_number": null, "onset_of_direct_absorption_at_1_per_μm_eV": 1.44, "onset_above_band_gap_eV": 0.32, "onset_of_direct_absorption_at_10_per_μm_eV": 1.72, "direct_absorption_at_589_nm_per_μm": 24, "efficiency_of_an_ideal_solar_cell_0.5_μm_thick_by_direct_absorption_percent": 24.9}, "ground_state": {"method": "r²SCAN+U+rVV10", "program": "dft", "energy_above_hull_meV_per_atom": 25, "magnetic_order": "antiferromagnetic"}, "notes_on_the_results": {"notes": ["Every transition is moved up by 0.05 eV, which makes the least direct gap 1.20 eV, as in HSE06. The band gap in HSE06 is 1.12 eV, and without phonons nothing is absorbed between the two.", "The transition across r²SCAN+U+rVV10's least direct gap, at Γ, is forbidden or nearly so: its Kane energy 2|p|²/m is under 0.01 eV. No transition at that point up to 3.0 eV higher has a mean Kane energy of 1 eV.", "Some polarisation reaches 1 per μm at 1.40 eV, and at 1.53 eV all of them do, a spread of 0.13 eV. The first polarisation lies along b and the last at 6° from c, 90° apart.", "Up to 8 eV, the mean ε₂, smoothed by 0.1 eV, has peaks of 6.6 at 1.9 eV, 4.6 at 2.6 eV, 3.5 at 5.1 eV and 3.9 at 7.0 eV.", "Light of 589 nm lies above the direct gap, so the index there is the real part of a complex one, which we haven't tested and which can change fast with the wavelength. The mean index doesn't rise from 656 nm to 486, where it is 2.76 and 2.44, so it has no Abbe number.", "Sunlight (AM1.5G) offers 43.8 mA/cm² above the band gap of 1.12 eV, of which a film 500 nm thick on a mirror, with no reflection at its front, absorbs 32.9 by direct transitions. With only the radiative loss of a perfect absorber with that gap, a film's efficiency would be 24.9%.", "The remaining notes are on the crystal's structure and ground state.", "The gap in r²SCAN+U+rVV10 may be too narrow, but a U on Mo or W can also open a gap in a crystal that is really a metal."]}, "run_times": {"this_property": ["HSE06 single point with band energies, 2 runs (16 atoms, 16 k-points, spin-polarised): 92 s (bands at 5 k-points) and 1.8 min (bands at 6 k-points) on 16 vCPUs (Intel Xeon).", "PBEsol+U single point, 2 runs (16 atoms, 9 k-points, spin-polarised): 15 to 18 s each on 4 vCPUs (Intel Xeon).", "PBEsol+U search for the lowest filling of the orbitals (16 atoms, 9 k-points, spin-polarised, light settings): 88 s on 4 vCPUs (Intel Xeon).", "r²SCAN+U+rVV10 single point with independent-particle optics (16 atoms, 96 k-points, 48-point k-mesh for the optics, 160 bands, k·p interpolation between the k-points, spin-polarised): 2.2 min on 16 vCPUs (Intel Xeon).", "r²SCAN+U+rVV10 single point with independent-particle optics (16 atoms, 96 k-points, 1 k-point for the optics, 36 empty bands, spin-polarised): 2.2 min on 16 vCPUs (Intel Xeon).", "Together these used 2.2 vCPU-hours."]}}